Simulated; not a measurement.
{"formula": "InAs", "space_group": "F-43m", "property": "relaxed structure and ground state", "method": {"name": "BEEF-vdW", "program": "VASP 6.6.1", "in_general": "The crystal is relaxed with density functional theory in VASP, a plane-wave PAW code, using BEEF-vdW, a nonlocal van der Waals functional that was trained on molecules, solids and surfaces, with spin. DFT starts from a learned potential's guess (PET-MAD or PET-OMat) where that lies near the starting structure, and from the starting structure too where the guess goes far. A few collinear magnetic orders are tried wherever a moment survives, and the relaxation keeps the starting symmetry unless such an order lowers it. All this is at 0 K, for perfectly ordered crystals, without zero-point energy, spin–orbit coupling or a Hubbard U. VASP gives the energies, forces and stresses, and our own optimiser moves the atoms and the cell, with the stress corrected for the finite cutoff."}, "structure": {"cell": {"a": 6.231}, "sites": [["In", "4a", 0, 0, 0], ["As", "4c", 0.25, 0.25, 0.25]], "relaxed_in": "BEEF-vdW", "starting_structure": "a measured one from the Crystallography Open Database", "before_relaxation": {"space_group": "F-43m", "cell": {"a": 6.048}, "sites": [["In", "4a", 0, 0, 0], ["As", "4c", 0.25, 0.25, 0.25]]}}, "values": {"volume_Å3_per_atom": 30.23, "density_g_per_cm3": 5.21, "formation_energy_eV_per_atom": -0.231, "band_gap_eV": 0.0, "magnetic_order": "none"}, "measured": ["Measured at an unlisted temperature: a = 6.048 Å (Iandelli, Gazzetta Chimica Italiana 71, 58, 1941; COD 1537448). Cells that old were often given in kX units, and so may be 0.2% too short. The relaxed volume is 9.3% larger."], "notes_on_the_results": {"notes": ["Relaxed InAs: space group F-43m, 2 atoms in the primitive cell, 30.23 Å³ per atom, 5.21 g/cm³", "Neighbours: In has 4 As at 2.70 Å [InAs₄ tetrahedron]. As has 4 In at 2.70 Å.", "Formation energy: −0.231 eV per atom, from tetragonal In (space group I4/mmm) and grey As (space group R-3m).", "Magnetism: no moments survive from a start with parallel spins.", "Band gap (BEEF-vdW): none, or under 0.05 eV, as the valence and conduction bands touch or nearly do. The density of states at the Fermi level, averaged over about 0.1 eV, is under 0.02 per eV per atom."]}, "run_times": {"this_calculation": ["The learned potential PET-MAD, first guess at the structure, which DFT may not use (2 atoms): 10 s on 4 vCPUs (AMD EPYC).", "VASP, BEEF-vdW single point (2 atoms, 5×5×5 k-mesh, spin-polarised, light settings): 16 s on 16 vCPUs (AMD EPYC).", "The learned potential PET-OMat, finite-difference Hessian to precondition DFT's relaxation, 2 runs (2 atoms): 8 to 9 s each on 4 vCPUs.", "VASP, BEEF-vdW relaxation, 2 runs (2 atoms): 37 s (9×9×9 k-mesh, 2 steps) and 52 s (12×12×12 k-mesh, 3 steps) on 16 vCPUs (AMD EPYC).", "VASP, BEEF-vdW single point with band energies (2 atoms, 9×9×9 k-mesh, bands at 302 k-points): 44 s on 16 vCPUs (AMD EPYC).", "Together these used 42 vCPU-minutes."]}}